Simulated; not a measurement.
{"formula": "Sc3Se2", "space_group": "R-3m", "property": "a calculation that gave no result", "of": {"calculation": "magnetocrystalline anisotropy", "settings": {"functional": "r2SCAN", "self-consistent": false}}, "method": {"name": "magnetocrystalline anisotropy, for the crystal as relaxed in r²SCAN", "program": "dft"}, "caution": "The crystal's structure or ground state is in some doubt; see the notes after the results.", "structure": {"cell": {"a": 3.708, "c": 27.552}, "sites": [["Sc", "3a", 0, 0, 0], ["Sc", "6c", 0, 0, 0.212], ["Se", "6c", 0, 0, 0.3929]], "relaxed_in": "r²SCAN", "starting_structure": "a calculated one from the Alexandria database"}, "ground_state": {"method": "r²SCAN", "program": "dft", "energy_above_hull_meV_per_atom": 43, "magnetic_order": "ferromagnetic"}, "notes_on_the_results": {"notes": ["The anisotropy is not settled, since the spins' response to spin–orbit coupling could not be solved.", "The remaining notes are on the crystal's structure and ground state.", "Another structure of this formula, one from Alexandria in space group Pnma, lies 23 meV per atom below the crystal.", "DFT often gives a metal weak moments that the real one lacks, so this one's may not be real."]}, "run_times": {"this_calculation": ["r²SCAN single point with force-theorem magnetic anisotropy, stopped by an error (10 atoms, 200 k-points, spin-polarised): 36 s on 16 vCPUs (AMD EPYC)."]}}